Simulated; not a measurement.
{"title": "On ScF₃(100) at its sixfold site, one Sc atom takes 2 CH₃ in exchange for the surface's halide", "sort": "ligand exchange", "process": "A model of a step in thermal atomic layer etching. Materials and reagents are varied systematically, so this pair needn't be a known or workable etch.", "surface": "ScF₃(100) at its sixfold site. The reacting atom is one of the top Sc atoms, chosen for its bonds to F. It starts with 6 F as neighbours, of which 1 F is terminal.", "notation": "Each energy is that of its equation's right side less the left, so it's negative where energy is released. What isn't in square brackets is a gas.", "series": [{"series": "On fluorides and fluorinated surfaces, a metal atom takes 2 CH₃ in exchange for the surface's halide", "what_changes": "the surface", "here": "ScF₃(100) at its sixfold site"}, {"series": "On ScF₃(100) at its sixfold site, one Sc atom takes 2 of an anionic ligand in exchange for the surface's halide", "what_changes": "the ligand", "here": "CH₃"}, {"series": "On ScF₃(100) at its sixfold site, one Sc atom takes one CH₃ after another", "what_changes": "their number", "here": 2}], "method": {"slab": "The slab was cut from the crystal, at r²SCAN+rVV10's lattice, as a stoichiometric and nonpolar one whose ending the learned potential PET-MAD chose. Both its sides were relaxed in r²SCAN+rVV10 before its lowest atoms were held. For this record DFT relaxed all but the 35 held atoms of the slab's 120 (Sc₃₀F₉₀), in a periodic cell of 12.72 by 12.72 Å at 90° (1.62 nm²) that is 32.5 Å high.", "dft": "Plane-wave PAW DFT in our DFT code, with a cutoff of 570 eV (around which the plane waves fade out), the Γ point alone, Gaussian smearing of 0.02 eV and a dipole correction. Each gas is one molecule in a box, at the same cutoff. Structures were converged on r²SCAN+rVV10's own forces, to 0.03 eV/Å unless a doubt says otherwise, by our optimiser, in which a learned potential only chooses the next point. Each energy is then a single point with a search for lower electronic states, magnetic ones included. The values in HSE06-D3(BJ), rev-vdW-DF2, RPBE and ωB97M-V are such single points on r²SCAN+rVV10's structures, and not those methods' own minima or saddles. RPBE has no dispersion term, so can put a state that dispersion binds, as it does a large adsorbed molecule, far too high.", "search": "Each changed surface was searched with the potential PET-MAD-S 1.6, learned from r²SCAN without spin, with D3(BJ) added, in 144 to 672 relaxations from random starts, short hot dynamics, ligands placed anew and hops of anions. Only forms in which every ligand is whole and bonded to the reacting atom, and no other metal atom has moved by over 1.6 Å, were counted. Those counts include a deeper search, from new starts and with more moves of anions, for the surface with 2 CH₃ on its Sc atom and 2 F fewer and the surface without its Sc atom and 3 F. The vacancy was also searched without the limit on moves, which gained 0.1 eV at most. Molecules' shapes and spins were searched with the learned potential OrbMol-v2. DFT relaxed the lowest one or few of each, and its own lowest is given. A lower form may exist.", "crystal": "The bulk crystal is ScF₃ in the space group Pm-3m, relaxed in r²SCAN+rVV10, with a 5×5×5 mesh of k-points."}, "known_errors": ["This sort missed our check against the temperatures at which chlorosilanes and TiCl₄ begin to etch fluoride powders, which tests only an order. Over 17 cases, the energy of an atom's whole removal from one flat face in r²SCAN+rVV10 put 28 of 38 like pairs (74%) in the measured order, where the mark was 75% and chance gives 50%. Those cases rest on seven slabs, and no other ligand or sort of surface was tested.", "A search with twice the effort and another seed led DFT to a form of one of the changed surfaces over 0.1 eV lower in 11 of 46 repeated cases (by up to 1.33 eV). Those repeats were made without any deeper search. On halides, slabs with 1.5 to 2.1 times the atoms changed 12 cases' energies by 0.076 eV on average (2.1% of their mean size), and by at most 0.22. VASP, on the same structures and where it found the same total moments, changed 26 cases' energies by 0.035 eV on average (1.3% of their mean size), and by at most 0.18. A finer k-mesh changed 24 cases' energies by 0.007 eV on average (0.2% of their mean size), and by at most 0.08.", "With two or more ligands on the atom, one search alone can miss a far lower form. ", "Molecules and crystals passed our check of the changes between like cases, against measured or tabulated enthalpies, which include the vibrations that these energies lack. r²SCAN+rVV10's mean errors, with their shares of the enthalpies' mean size, were 0.17 eV (5%) for 19 sublimations of halides, 0.10 eV (9%) for 13 gaseous dimers and adducts, 0.31 eV (33%) for 9 gas reactions that each exchange two to four F for Cl (half of it from InF₃ alone) and 0.33 eV (35%) for 4 reactions that form gaseous acetylacetonates. In the first two groups its values mostly lie above the enthalpies. On r²SCAN+rVV10's structures the four shares were 4, 8, 50 and 52% in HSE06-D3(BJ); 11, 10, 39 and 46% in rev-vdW-DF2; 43, 42, 41 and 53% in RPBE; 4, 5, 35 and 24% in ωB97M-V.", "Energies are electronic ones, extrapolated to no smearing, with no zero-point, thermal or entropy terms and no spin–orbit coupling. They hold for this slab and coverage, and the slab's size wasn't varied for this case.", "These are differences between minima. No barrier was calculated, nor any decomposition of the ligands, and each gas is the one written molecule, though some would condense or form larger ones."], "doubts": ["Some of these results are doubtful; see the notes after them."], "values": [{"quantity": "energy to take up the last ligand from its acid", "definition": "[the surface with 1 CH₃ on its Sc atom and 1 F fewer] + CH₄ → [the surface with 2 CH₃ on its Sc atom and 2 F fewer] + HF", "eV": {"r²SCAN+rVV10": 2.94, "HSE06-D3(BJ)": 2.97, "rev-vdW-DF2": 2.96, "RPBE": 3.35, "ωB97M-V": 2.88}, "agreement": "The 4 methods with dispersion agree on the sign, and span 0.09 eV, or 3% of r²SCAN+rVV10's value. RPBE, without dispersion, has the same sign as r²SCAN+rVV10."}, {"quantity": "energy for the atom to leave with its ligands", "definition": "[the surface with 2 CH₃ on its Sc atom and 2 F fewer] → [the surface without its Sc atom and 3 F] + ScF(CH₃)₂", "eV": {"r²SCAN+rVV10": 4.31, "HSE06-D3(BJ)": 4.68, "rev-vdW-DF2": 4.03, "RPBE": 3.45, "ωB97M-V": 4.32}, "agreement": "The 4 methods with dispersion agree on the sign, and span 0.65 eV, or 15% of r²SCAN+rVV10's value. RPBE, without dispersion, has the same sign as r²SCAN+rVV10."}, {"quantity": "energy for the atom to leave as its plain halide", "definition": "[the starting surface] → [the surface without its Sc atom and 3 F] + ScF₃", "eV": {"r²SCAN+rVV10": 4.58, "HSE06-D3(BJ)": 5.08, "rev-vdW-DF2": 4.35, "RPBE": 4.2, "ωB97M-V": 4.59}, "agreement": "The 4 methods with dispersion agree on the sign, and span 0.73 eV, or 16% of r²SCAN+rVV10's value. RPBE, without dispersion, has the same sign as r²SCAN+rVV10."}, {"quantity": "energy of the whole removal from this site", "definition": "[the starting surface] + 2 CH₄ → [the surface without its Sc atom and 3 F] + ScF(CH₃)₂ + 2 HF", "eV": {"r²SCAN+rVV10": 9.95, "HSE06-D3(BJ)": 10.21, "rev-vdW-DF2": 9.63, "RPBE": 9.42, "ωB97M-V": 9.81}, "agreement": "The 4 methods with dispersion agree on the sign, and span 0.58 eV, or 6% of r²SCAN+rVV10's value. RPBE, without dispersion, has the same sign as r²SCAN+rVV10."}, {"quantity": "energy of the whole removal from the bulk crystal", "definition": "[one Sc atom's share of the bulk crystal] + 2 CH₄ → ScF(CH₃)₂ + 2 HF", "eV": {"r²SCAN+rVV10": 9.14, "HSE06-D3(BJ)": 8.83, "rev-vdW-DF2": 8.55, "RPBE": 7.7, "ωB97M-V": 9.0}, "agreement": "The 4 methods with dispersion agree on the sign, and span 0.59 eV, or 6% of r²SCAN+rVV10's value. RPBE, without dispersion, has the same sign as r²SCAN+rVV10."}, {"quantity": "energy to take up the last ligand from another reagent", "definition": "[the surface with 1 CH₃ on its Sc atom and 1 F fewer] + Al(CH₃)₃ → [the surface with 2 CH₃ on its Sc atom and 2 F fewer] + AlF(CH₃)₂", "eV": {"r²SCAN+rVV10": 0.77, "HSE06-D3(BJ)": 0.94, "rev-vdW-DF2": 0.86, "RPBE": 1.29, "ωB97M-V": 0.77}, "agreement": "The 4 methods with dispersion agree on the sign, and span 0.17 eV, or 22% of r²SCAN+rVV10's value. RPBE, without dispersion, has the same sign as r²SCAN+rVV10."}, {"quantity": "energy of the whole removal from this site by that reagent", "definition": "[the starting surface] + 2 Al(CH₃)₃ → [the surface without its Sc atom and 3 F] + ScF(CH₃)₂ + 2 AlF(CH₃)₂", "eV": {"r²SCAN+rVV10": 5.61, "HSE06-D3(BJ)": 6.13, "rev-vdW-DF2": 5.42, "RPBE": 5.3, "ωB97M-V": 5.58}, "agreement": "The 4 methods with dispersion agree on the sign, and span 0.71 eV, or 13% of r²SCAN+rVV10's value. RPBE, without dispersion, has the same sign as r²SCAN+rVV10."}], "notes": ["In the search for the surface with 2 CH₃ on its Sc atom and 2 F fewer, the learned potential met a form 2.95 eV below its own lowest, in which a ligand broke up or bonded to another atom than a metal's, and which DFT didn't calculate. That potential is unreliable where electrons pass to such a metal: it put a hydride on ZrF₄ 2.2 eV lower with its H moved to an F, which in r²SCAN+rVV10 is 2.7 eV higher.", "With 2 CH₃, a form with a ligand on a neighbouring atom may lie lower."], "states": {"about": "All of these are r²SCAN+rVV10's, unless a key names another method. An atom's number is its place in the cell, and a bonded neighbour is any atom within about 1.3 times the sum of the covalent radii. A slab's gap and edges are those of the whole thin slab at its k-points, surface states and underside included, so they aren't the material's own. Where a molecule has no bound empty level, its LUMO is a state of its box. The dipole is the whole cell's, and is positive where its positive end is on top. Numbers differ from state to state. Positions are those of the reacting atom, its ligands and their bonded neighbours, or of the atoms around a vacancy, with the vacuum along +z.", "each": [{"state": "the starting surface", "formula": "Sc₃₀F₉₀", "bonded_neighbours_Å": {"Sc30": "F115 1.83, F93 2.07, F106 2.07, F110 2.07, F92 2.07, F90 2.15"}, "bonds_that_tie_it_to_the_surface_Å": {"Sc30": [2.07, 2.07, 2.07, 2.07, 2.15]}, "bader_charges_e": {"Sc30": 2.25}, "gap_eV": {"r²SCAN+rVV10": 5.96, "HSE06-D3(BJ)": 7.66}, "band_edges_from_the_vacuum_eV": {"r²SCAN+rVV10": {"highest_filled": -10.08, "lowest_empty": -4.12}, "HSE06-D3(BJ)": {"highest_filled": -11.18, "lowest_empty": -3.52}}, "dipole_e_Å": 0.01, "positions_Å": "Sc30 0.02 -0.01 16.37; F90 0.09 -0.13 14.22; F92 -1.93 0.63 16.08; F93 -0.62 -1.97 16.28; F106 1.97 -0.67 16.30; F110 0.68 1.93 16.11; F115 -0.08 0.12 18.19"}, {"state": "the surface with 1 CH₃ on its Sc atom and 1 F fewer", "formula": "Sc₃₀CH₃F₈₉", "bonded_neighbours_Å": {"Sc30": "F93 2.07, F110 2.07, F106 2.07, F92 2.07, F90 2.22, C120 2.17"}, "bonds_that_tie_it_to_the_surface_Å": {"Sc30": [2.07, 2.07, 2.07, 2.07, 2.22]}, "ligands'_bonds_to_metal_atoms_Å": ["CH₃: C120–Sc30 2.17"], "rise_from_its_starting_place_Å": 0.06, "bader_charges_e": {"Sc30": 2.16, "C120": -0.5, "sum over the ligands": -0.56}, "gap_eV": {"r²SCAN+rVV10": 2.52, "HSE06-D3(BJ)": 3.81}, "dipole_e_Å": 0.13}, {"state": "the surface with 2 CH₃ on its Sc atom and 2 F fewer", "formula": "Sc₃₀C₂H₆F₈₈", "other_starts_relaxed_by_dft_lie_higher_by_eV": [0.18, 0.18, 0.2, 0.32], "bonded_neighbours_Å": {"Sc30": "F93 2.03, F106 2.09, F92 2.10, F90 2.25, C119 2.16, C123 2.59"}, "bonds_that_tie_it_to_the_surface_Å": {"Sc30": [2.03, 2.09, 2.1, 2.25]}, "ligands'_bonds_to_metal_atoms_Å": ["CH₃: C119–Sc30 2.16", "CH₃: C123–Sc29 2.23, C123–Sc30 2.59"], "rise_from_its_starting_place_Å": 0.1, "bader_charges_e": {"Sc30": 2.11, "C119": -0.49, "C123": -0.57, "sum over the ligands": -1.12}, "gap_eV": {"r²SCAN+rVV10": 2.67, "HSE06-D3(BJ)": 3.97}, "band_edges_from_the_vacuum_eV": {"r²SCAN+rVV10": {"highest_filled": -6.25, "lowest_empty": -3.58}, "HSE06-D3(BJ)": {"highest_filled": -6.91, "lowest_empty": -2.94}}, "dipole_e_Å": 0.5, "positions_Å": "Sc29 1.36 4.01 15.91; Sc30 -0.15 -0.45 16.47; F90 0.01 -0.23 14.24; F92 -1.98 0.55 16.16; F93 -0.76 -2.38 16.33; F106 1.88 -0.90 16.39; C119 -0.43 -0.43 18.62; H120 0.35 -1.04 19.10; H121 -0.43 0.55 19.11; H122 -1.39 -0.91 18.85; C123 0.75 1.98 16.55; H124 0.80 1.57 15.54; H125 -0.27 2.02 16.95; H126 1.46 1.51 17.24"}, {"state": "CH₄", "formula": "CH₄", "bonded_neighbours_Å": {"H1": "C2 1.09"}, "bader_charges_e": {"H1": -0.01, "C2": 0.02}}, {"state": "HF", "formula": "HF", "bonded_neighbours_Å": {"H1": "F2 0.92"}, "bader_charges_e": {"H1": 0.72, "F2": -0.72}}, {"state": "the surface without its Sc atom and 3 F", "formula": "Sc₂₉F₈₇", "other_starts_relaxed_by_dft_lie_higher_by_eV": [0.13, 0.51, 0.78], "bonded_neighbours_Å": {"F88": "Sc20 1.85", "F90": "Sc23 2.02, Sc24 2.17", "F111": "Sc27 1.95, Sc17 2.05", "Sc27": "F111 1.95, F102 2.03, F103 2.04, F97 2.08, F108 2.09, F96 2.12", "Sc21": "F63 1.96, F104 2.03, F92 2.07, F105 2.10, F107 2.10, F91 2.10", "Sc28": "F110 1.83, F106 2.11, F83 2.11, F103 2.11, F99 2.13, F104 2.16", "Sc24": "F72 1.96, F108 2.04, F98 2.06, F91 2.09, F97 2.09, F90 2.17", "Sc17": "F51 1.96, F81 2.00, F82 2.02, F80 2.03, F73 2.05, F111 2.05"}, "gap_eV": {"r²SCAN+rVV10": 5.52, "HSE06-D3(BJ)": 7.12}, "dipole_e_Å": 1.14, "positions_Å": "Sc17 3.83 -1.26 11.92; Sc21 11.31 -4.97 15.66; Sc24 7.96 -2.74 15.91; Sc27 4.99 -1.30 15.62; Sc28 2.59 -4.58 16.35; F88 0.06 -0.02 14.17; F90 8.70 -0.74 16.27; F111 3.99 -1.08 13.96"}, {"state": "ScF(CH₃)₂", "formula": "ScC₂H₆F", "bonded_neighbours_Å": {"Sc1": "F2 1.84, C3 2.18, C7 2.18"}, "bader_charges_e": {"Sc1": 1.97, "F2": -0.73, "C3": -0.55, "C7": -0.55}, "homo_lumo_gap_eV": {"r²SCAN+rVV10": 3.36, "HSE06-D3(BJ)": 4.18}, "positions_Å": "Sc1 8.83 7.06 7.73; F2 9.64 6.52 6.17; C3 6.65 7.12 7.75; H4 6.26 7.15 8.78; H5 6.31 8.04 7.26; H6 6.15 6.29 7.24; C7 9.72 8.74 8.79; H8 9.32 8.84 9.81; H9 10.82 8.72 8.87; H10 9.47 9.67 8.27"}, {"state": "ScF₃", "formula": "ScF₃", "bonded_neighbours_Å": {"Sc1": "F3 1.84, F4 1.84, F2 1.84"}, "bader_charges_e": {"Sc1": 2.16, "F4": -0.72}}, {"state": "Al(CH₃)₃", "formula": "AlC₃H₉", "bonded_neighbours_Å": {"Al1": "C2 1.95, C10 1.95, C6 1.95"}, "bader_charges_e": {"Al1": 2.35, "C10": -0.75}}, {"state": "AlF(CH₃)₂", "formula": "AlC₂H₆F", "bonded_neighbours_Å": {"Al1": "F2 1.66, C3 1.94, C7 1.94"}, "bader_charges_e": {"Al1": 2.41, "F2": -0.89, "C7": -0.77}}]}, "notes_on_the_results": {"doubts": ["In the surface without its Sc atom and 3 F, 3 atoms that lay over 6 Å from the site have moved by over 0.9 Å, so its energy includes a wider rearrangement, and may depend on the cell.", "Against the bulk crystal the vacancy costs 0.81 eV in r²SCAN+rVV10 but 1.38 in HSE06-D3(BJ), so its form may be peculiar to the former."]}, "run_times": ["r²SCAN+rVV10 relaxation in our DFT code, with the learned potential PET-MAD choosing the steps, 17 runs (116 to 126 atoms): 50 to 544 s each on 16 vCPUs (AMD EPYC, Intel Xeon).", "r²SCAN+rVV10 single point in our DFT code, with a search for lower electronic states, 17 runs (116 to 126 atoms): 88 to 331 s each on 16 vCPUs (AMD EPYC, Intel Xeon).", "search for low forms with the learned potential PET-MAD and D3(BJ), 7 runs (116 to 126 atoms): 1,782 to 8,216 s each on 16 vCPUs (AMD EPYC, Intel Xeon).", "search for low forms with the learned potential PET-MAD and D3(BJ) (120 atoms): 2,358 s on 32 vCPUs (AMD EPYC).", "rev-vdW-DF2 single point in our DFT code, with a search for lower electronic states, 5 runs (116 to 126 atoms): 53 to 196 s each on 16 vCPUs (AMD EPYC, Intel Xeon).", "RPBE single point in our DFT code, with a search for lower electronic states, 5 runs (116 to 126 atoms): 38 to 124 s each on 16 vCPUs (AMD EPYC, Intel Xeon).", "HSE06-D3(BJ) single point in our DFT code, with a search for lower electronic states (120 atoms): 24 s on one H100.", "ωB97M-V single point in our DFT code, with a search for lower electronic states, 2 runs (116 to 120 atoms): 48 to 54 s each on one H200.", "HSE06-D3(BJ) single point in our DFT code, with a search for lower electronic states, 3 runs (116 to 126 atoms): 439 to 959 s each on 16 vCPUs (AMD EPYC, Intel Xeon).", "a run of our DFT code that needed more memory, 2 runs (123 to 126 atoms): 789 to 796 s each on 16 vCPUs (AMD EPYC).", "ωB97M-V single point in our DFT code, with a search for lower electronic states (123 atoms): 1,868 s on 32 vCPUs (Intel Xeon).", "ωB97M-V single point in our DFT code, with a search for lower electronic states (126 atoms): 56 s on one H100.", "search for a molecule's low forms with the learned potential OrbMol-v2, 6 runs (2 to 13 atoms): 12 to 22 s each on 8 vCPUs (AMD EPYC).", "r²SCAN+rVV10 relaxation of a molecule in our DFT code, with the learned potential OrbMol-v2 choosing the steps, 6 runs (2 to 13 atoms): 12 to 40 s each on 16 vCPUs (AMD EPYC, Intel Xeon).", "r²SCAN+rVV10 single point of a molecule in our DFT code, with a search for lower electronic states, 6 runs (2 to 13 atoms): 32 to 303 s each on 8 vCPUs (AMD EPYC, Intel Xeon).", "rev-vdW-DF2 single point of a molecule in our DFT code, with a search for lower electronic states, 6 runs (2 to 13 atoms): 18 to 122 s each on 8 vCPUs (AMD EPYC, Intel Xeon).", "RPBE single point of a molecule in our DFT code, with a search for lower electronic states, 6 runs (2 to 13 atoms): 9 to 89 s each on 8 vCPUs (AMD EPYC, Intel Xeon).", "HSE06-D3(BJ) single point of a molecule in our DFT code, with a search for lower electronic states, 6 runs (2 to 13 atoms): 19 to 120 s each on 8 vCPUs (AMD EPYC, Intel Xeon).", "ωB97M-V single point of a molecule in our DFT code, with a search for lower electronic states, 3 runs (2 to 5 atoms): 60 to 72 s each on 8 vCPUs (AMD EPYC).", "HSE06-D3(BJ) single point in our DFT code, with a search for lower electronic states (116 atoms): 19 s on one H200.", "a run of our DFT code that needed more memory, 3 runs (10 to 13 atoms): 31 to 207 s each on 8 vCPUs (AMD EPYC, Intel Xeon).", "ωB97M-V single point of a molecule in our DFT code, with a search for lower electronic states (10 atoms): 141 s on 16 vCPUs (Intel Xeon).", "ωB97M-V single point in our DFT code, with a search for lower electronic states (116 atoms): 2,511 s on 16 vCPUs (Intel Xeon).", "ωB97M-V single point of a molecule in our DFT code, with a search for lower electronic states, 2 runs (10 to 13 atoms): 19 s each on one H200.", "r²SCAN+rVV10 single point of the bulk crystal in our DFT code, with a search for lower electronic states (4 atoms): 5 s on 16 vCPUs (AMD EPYC).", "rev-vdW-DF2 single point of the bulk crystal in our DFT code, with a search for lower electronic states (4 atoms): 4 s on 16 vCPUs (AMD EPYC).", "RPBE single point of the bulk crystal in our DFT code, with a search for lower electronic states (4 atoms): 5 s on 16 vCPUs (AMD EPYC).", "HSE06-D3(BJ) single point of the bulk crystal in our DFT code, with a search for lower electronic states (4 atoms): 13 s on one H200.", "ωB97M-V single point of the bulk crystal in our DFT code, with a search for lower electronic states (4 atoms): 16 s on one H200."]}